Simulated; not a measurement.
{"formula": "LiBr", "space_group": "Fm-3m", "property": "a first look at the mean thermal expansion and, from orthorhombic up, each axis's", "method": {"name": "quasi-harmonic phonons in a learned potential, starting from the crystal as relaxed in r²SCAN", "program": "the learned potential PET-OMAD", "settings": {"potential": "PET-OMAD"}, "run_in": "PET-OMAD", "by_quantity": ["bulk modulus: PET-OMAD, Reuss's bound at 300 K, on a structure that the potential relaxed and DFT didn't", "Grüneisen parameter, linear thermal expansion: PET-OMAD, quasi-harmonic to first order, on a structure that the potential relaxed and DFT didn't, at 300 K", "heat capacity: PET-OMAD, quasi-harmonic to first order, at constant pressure, on a structure that the potential relaxed and DFT didn't, at 300 K"], "in_general": "The potential, not DFT, relaxes the crystal, whose phonons are calculated with it pulled and pushed. Grüneisen's relation gives the expansion, at the volume of 0 K. A potential's phonons can change erratically with strain. Which axis expands most is often wrong. The potential gives the forces and stresses. Our own scripts relax the crystal and take its compliance and force constants by finite differences, phonopy interpolates those, and the scripts sum over the modes.", "caveats": ["This first-order formula was chosen here over the full quasi-harmonic one because it matched measured expansions better, and this crystal may have been among those compared."]}, "values": {"mean_linear_thermal_expansion_at_300_K_by_a_learned_potential_in_10⁻⁶/K": 45.7, "mean_linear_thermal_expansion_from_300_to_1000_K_by_a_learned_potential_in_10⁻⁶/K": null, "mean_Grüneisen_parameter_at_300_K_by_a_learned_potential": 1.89, "thermal_pressure_coefficient_at_300_K_by_a_learned_potential_in_MPa/K": 3.7, "Reuss_bulk_modulus_at_300_K_by_a_learned_potential_in_GPa": "22.3 (and 29.5 at 0 K without vibrations)", "heat_capacity_at_constant_pressure_at_300_K_by_a_learned_potential_in_J/(K·mol_of_atoms)": 25.5, "thermal_expansion_along_a_at_300_K_by_a_learned_potential_in_10⁻⁶/K": 45.7, "thermal_expansion_along_b_at_300_K_by_a_learned_potential_in_10⁻⁶/K": 45.7, "thermal_expansion_along_c_at_300_K_by_a_learned_potential_in_10⁻⁶/K": 45.7}, "structure": {"cell": {"a": 5.481}, "sites": [["Li", "4a", 0, 0, 0], ["Br", "4b", 0.5, 0.5, 0.5]], "relaxed_in": "r²SCAN", "starting_structure": "a measured one from the Crystallography Open Database"}, "notes_on_the_results": {"notes": ["Thermal expansion, quasi-harmonic to first order, in the learned potential PET-OMAD, which learned PBEsol. The potential itself relaxed the crystal, to 19.74 Å³ per atom, and every value here is for that structure, which DFT didn't relax. The phonons are on a dense mesh, with the crystal pulled and pushed a little. It leaves out electrons, spins, defects, melting and other changes of phase, and any anharmonicity beyond the modes' shift with strain.", "At 300 K the mean linear coefficient is 45.7 × 10⁻⁶/K. The mean coefficient is 31.6 at 100 K, 42.8 at 200 K and 46.8 at 400 K. By 500 K its mean length has changed by over 1.7%, beyond which this first-order theory isn't trusted. At face value, and if the crystal stays solid, it gives an average of 47.5 from 300 to 1000 K, which isn't counted as a result. The modes and the stiffness are kept as at 0 K, so a real crystal's coefficient usually rises further when hot.", "At 300 K the coefficient is the mean Grüneisen parameter, 1.89, times the heat capacity, 1.95 J/(K cm³), over three times the bulk modulus, 27.0 GPa by Reuss's bound, all at the volume that zero-point motion gives at 0 K. The first two multiply to the thermal pressure coefficient, by which the pressure rises at fixed volume: 3.70 MPa/K.", "The lower half of the modes, at 83 cm⁻¹ on average and with 97% of their kinetic energy on Br, have a Grüneisen parameter of 1.34, and add 16.8 × 10⁻⁶/K to the mean coefficient. For the upper half (217 cm⁻¹, 97% on Li) those are 2.50 and 29.0.", "Zero-point motion changes the static crystal's volume by +1.61%, and warming to 300 K by a further +2.98%. That takes the bulk modulus from the static crystal's 29.5 GPa to 22.3. The heat capacity at 300 K is 23.7 J/(K·mol of atoms) at constant volume, and 25.5 at constant pressure."]}, "run_times": {"this_calculation": ["The learned potential PET-OMAD, relaxation (2 atoms): 9 s on 4 vCPUs (AMD EPYC).", "The learned potential PET-OMAD, relaxation, and quasi-harmonic phonons in supercells (2-atom unit cell): 27 s on 4 vCPUs (AMD EPYC).", "Together these used 2.4 vCPU-minutes."]}}